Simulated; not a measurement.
{"formula": "CuGeF6", "space_group": "P-1", "property": "relaxed structure and formation energy", "method": {"name": "r²SCAN", "program": "dft", "known_error": "On oxides and halides in our tests, it missed measured formation enthalpies by 0.07 eV per atom and volumes by 1% on average. Its competing phases and elements may have used any of our builds. Put on one zero, their energies agreed within 0.13 meV per atom in nine of ten, but about one magnetic run in fifty ended in another state."}, "notes": ["A learned potential took the relaxation's first steps, and DFT finished it. No distortion of lower symmetry was looked for, except any that an order of spins or orbitals brings, so the crystal may be unstable against one.", "The hull is built from a list of measured and predicted phases of these elements, in the same method. Most of those were relaxed by a learned potential and then loosely by DFT, which in a few left the potential's cell as it was.", "In our tests the cohesive energies of 22 transition metals missed by 0.4 eV per atom on average, and a compound carries its elements' errors in proportion.", "A label such as F1 counts that element's sites, in the structure's order.", "The formation energy is relative to fcc Cu, diamond Ge and F₂ molecules.", "Our list of phases has no other structure of this formula, so none was compared.", "Its gap is called direct or indirect in the zone of the magnetic cell, which is twice as large as the crystal's primitive cell and folds its bands.", "r²SCAN can choose the wrong magnetic order, or give one to a crystal that really has none."], "caution": "Some of these results are doubtful; see the notes after them.", "structure": {"cell": {"a": 4.829, "b": 4.955, "c": 5.164, "alpha": 63.11, "beta": 89.73, "gamma": 61.68}, "sites": [["Cu", "1a", 0, 0, 0], ["Ge", "1f", 0.5, 0, 0.5], ["F", "2i", 0.1356, 0.1262, 0.256], ["F", "2i", 0.2555, 0.1334, 0.7389], ["F", "2i", 0.4169, 0.4373, 0.2783]], "relaxed_in": "r²SCAN", "before_relaxation": {"source": "a calculated one, made by putting other elements into a structure from the Materials Project or the Crystallography Open Database and relaxing it with the learned potential PET-OMat", "space_group": "P-1", "cell": {"a": 4.987, "b": 5.175, "c": 5.21, "alpha": 62.97, "beta": 89.82, "gamma": 62.23}, "sites": [["Cu", "1a", 0, 0, 0], ["Ge", "1f", 0.5, 0, 0.5], ["F", "2i", 0.1411, 0.1138, 0.2582], ["F", "2i", 0.2594, 0.1191, 0.746], ["F", "2i", 0.4071, 0.4278, 0.2811]]}}, "values": {"formation_energy_eV_per_atom": -2.34, "energy_above_hull_meV_per_atom": 0, "cohesive_energy_eV_per_atom": 3.97, "band_gap_eV": 1.24, "gap_is_direct": false, "least_direct_gap_eV": 1.29, "density_g_per_cm3": 4.44, "volume_Å3_per_atom": 11.69, "magnetic_order": "antiferromagnetic", "kind_of_order_is_decided_in_this_method": true, "net_moment_μB_per_formula_unit": 0.0, "dimensions_of_bonding": 3, "is_polar": false, "nearest_neighbours_Å": {"Ge–F": 1.76, "Cu–F": 1.93}, "neighbours": {"Cu": "6 F (4 at 1.93 and 2 at 2.23 Å) [CuF₆ octahedron, uneven bonds]", "Ge": "6 F (2 at 1.76 and 4 at 1.83 Å) [GeF₆ octahedron]", "F1": "1 Ge at 1.83 Å and 1 Cu at 1.93 Å (Ge–F–Cu 141°)", "F2": "1 Ge at 1.83 Å and 1 Cu at 1.93 Å (Ge–F–Cu 140°)", "F3": "1 Ge at 1.76 Å and 1 Cu at 2.23 Å (Ge–F–Cu 141°)"}, "shortest_distances_of_other_pairs_Å": {"Cu–Ge": 3.53}, "lowest_mixture_of_other_formulas": [{"formula": "GeF4", "space_group": "Cmce", "share_of_atoms": 0.625, "formation_energy_eV_per_atom": -2.532, "structure_is_from": "our own calculations"}, {"formula": "CuF2", "space_group": "P2_1/c", "share_of_atoms": 0.375, "formation_energy_eV_per_atom": -1.833, "structure_is_from": "the Materials Project"}], "energy_above_that_mixture_meV_per_atom": -70}, "notes_on_the_results": {"notes": ["Through its 6 F, Cu shares corners with 6 Ge. Through its 6 F, Ge shares corners with 6 Cu.", "The GeF₄ in the mixture lies 4 meV per atom below a measured form, which is in space group I-43m (COD 1530188).", "The relaxed crystal is itself among the listed phases, one built by analogy with a form of CuSnF₆.", "Without a U, the gap in r²SCAN of a compound with moments on an open d shell can be several times too narrow."]}, "run_times": {"relaxation_and_ground_state": ["The learned potential PET-MAD, first guess at the structure, which DFT may not use (8 atoms): 17 s on 4 vCPUs (AMD EPYC).", "r²SCAN single point, 10 runs: from 6 s (8 atoms, 4×4×4 k-mesh, light settings) to 42 s (8 atoms, 120 k-points, spin-polarised) on 4 vCPUs, summing to 2.1 min.", "r²SCAN single point, 3 runs (spin-polarised): from 9 s to 13 s (both of those: 8 atoms, 448 k-points) on 16 vCPUs (AMD EPYC), summing to 35 s.", "r²SCAN relaxation (8 atoms, 120 k-points, spin-polarised, 8 steps): 13 s on 16 vCPUs (AMD EPYC).", "r²SCAN single point with band energies, 2 runs (16 atoms, 224 k-points, spin-polarised): 20 s (bands at 37 k-points) and 24 s (bands at 177 k-points) on 16 vCPUs (AMD EPYC).", "Together these used 34 vCPU-minutes."]}}